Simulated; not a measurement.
{"material": "amorphous SiO₂/largely crystalline HfO₂ with an oxide layer of 75% Ti and 25% Ge", "family": "dipole layers between amorphous silica and largely crystalline hafnia", "design": {"dopant": "Ti", "codopant": "Ge", "share": 25}, "added_cations_1e14_per_cm2": {"Ge": 1.81, "Ti": 5.44}, "method": "Learned potentials made this structure. NEP89 quenched the two films, and PET-MAD relaxed them, and then, with every mass set to 25 u, melted the middle of the stack at 5000 K, held it at 3200 K for 4.5 ps, cooled it to 1400 K in 9 ps and then to 100 K, and relaxed it. r²SCAN at 500 eV (PAW, Γ point, dipole correction) then relaxed it for up to 12 steps, towards 0.12 eV/Å. Atoms tagged 0 stayed where the potentials put them, and those tagged 2 moved as one body. The undoped stacks' and crystalline oxides' values were calculated beforehand in the DFT code, with the same PAW files. A threshold shift is the vacuum step of a blank, which is the same stack with a layer of HfO₂, less this stack's.", "check_against_measurements": "This method missed its check: for six elements, differences between mean shifts were 0.32 V off, where 0.25 was allowed and predicting no change gives 0.44. That supports a large change's direction, and not its size. The other quantities are unchecked. No measured shift was compared for Ge. Measured with Ti alone, in other stacks: about +0.25 V for 1 nm of its oxide (Maeng et al., Applied Physics Letters 96, 082905, 2010).", "limits": "There is no silicon channel, gate metal or fixed charge, and the layer was put at the interface by hand. The potentials have no explicit long-range electrostatics. PET-MAD's energies favour large dipoles more than r²SCAN's do, so it probably exaggerates differences between layers. The slab's free faces can set its gap. The melt's height is fixed by an assumed volume for each oxide, which the added thickness mostly repeats.", "note": "This is one small glass. Its step scatters from glass to glass by 0.6 to 1.2 V, depending on the layer, so only the mean of many is a prediction. A state's shares are as the DFT code divides it among the atoms, and another division would give other shares.", "zero_of_the_shifts": "The blank only adds HfO₂ to HfO₂, which should shift nothing, yet its vacuum step lies 0.26 ± 0.05 V from that of the stack with no layer, for an unknown cause. So the zero of these shifts is unsure by about that much, and those from the blank were mostly more negative than the measured ones. This layer's mean shift is negative from the blank and positive from the stack with no layer, so the calculation doesn't show which way it moves a threshold.", "threshold_shift_of_all_cells_V": {"mean": -0.078, "standard_error": 0.054, "cells": 124, "mean_from_the_stack_with_no_layer": 0.187}, "r2SCAN": {"vacuum_step_hafnia_less_silica_eV": -0.216, "slab_gap_eV": 2.713, "highest_filled_state_shares": {"O": 0.95, "Si": 0.0, "Hf": 0.05, "Ti": 0.0, "Ge": 0.0}, "lowest_empty_state_shares": {"O": 0.21, "Si": 0.01, "Hf": 0.0, "Ti": 0.77, "Ge": 0.01}, "threshold_shift_V": -1.073, "largest_force_left_eV_per_angstrom": 0.097, "dopants": {"Ge": {"effective_coordination_number": 3.98, "oxygen_bond_angstrom": 1.755, "share_of_its_oxygens_on_Si": 0.25, "share_of_its_oxygens_on_Hf": 0.38}, "Ti": {"effective_coordination_number": 3.92, "oxygen_bond_angstrom": 1.837, "share_of_its_oxygens_on_Si": 0.09, "share_of_its_oxygens_on_Hf": 0.64}}, "Si_O_Si_bridges": 46, "oxygens_on_one_Si": 4, "O_O_bonds": 0}, "structure_from_the_learned_potentials": {"cell_angstrom": [10.5, 10.5, 29.0], "elements": "O O O Si O Si Si Si Si O O O Si O O Si O O Si O Si O O Si O Si O Si O Si O O O O O Si O O Si O Si O O O O O O Si O O O O O O O Si O Si Si Si Si O Si O O O O O Si O O O O Hf O Hf Hf O O O O O O O O O Hf Hf O O O Hf O Hf O O O O Hf O Hf O O O Hf O Hf Hf O O O O Hf Hf Hf O Hf Hf O Hf O O O Hf Hf Hf O O O Hf O Hf O O O O O O O O Hf O O O O O O Ti O O O O Ti Ti O O O Ge O Ti O O Ti O O Ti Ge O", "tags": "101001111001011111000011000010001111110101010010000100011110101101010100221221221222211121211122222122112111212212211112111122121221112121111222111111111111111111111111", "positions_angstrom": [[0.091, 4.068, 9.886], [8.64, 5.703, 7.527], [2.398, 9.821, 9.082], [5.654, 4.928, 6.717], [6.681, 10.021, 8.826], [5.962, 0.943, 9.08], [9.355, 6.128, 13.092], [0.736, 4.608, 11.309], [1.393, 4.692, 9.132], [6.353, 4.644, 8.164], [8.553, 8.902, 7.409], [6.746, 9.896, 18.046], [1.719, 0.686, 8.508], [9.22, 9.284, 12.289], [2.962, 7.985, 10.746], [9.361, 0.091, 11.391], [4.602, 0.748, 9.963], [0.372, 0.637, 11.757], [2.967, 1.622, 5.939], [2.766, 3.223, 5.628], [8.082, 9.222, 8.906], [2.188, 3.916, 7.997], [7.51, 7.898, 9.699], [1.399, 1.794, 11.32], [8.873, 7.211, 5.38], [7.969, 4.474, 8.374], [9.904, 9.843, 5.368], [2.728, 4.519, 6.581], [8.015, 6.077, 12.199], [0.227, 0.651, 5.909], [0.451, 7.987, 6.749], [4.494, 1.259, 5.445], [5.996, 5.97, 10.568], [9.127, 10.093, 9.839], [8.191, 4.651, 9.94], [3.251, 8.411, 9.199], [1.39, 1.723, 9.705], [7.723, 10.063, 14.343], [8.563, 2.838, 5.986], [8.404, 1.366, 11.839], [8.208, 5.837, 5.956], [6.866, 1.98, 9.93], [2.876, 1.287, 7.533], [5.647, 1.483, 12.22], [8.455, 3.114, 7.6], [5.592, 3.574, 5.852], [0.133, 5.868, 12.069], [9.53, 8.482, 6.195], [0.432, 0.506, 7.524], [6.58, 5.996, 5.909], [1.726, 0.815, 5.246], [2.183, 4.904, 10.586], [4.114, 5.325, 6.843], [0.811, 6.047, 8.536], [7.326, 1.817, 5.57], [3.911, 8.463, 11.995], [3.769, 10.063, 12.214], [4.268, 0.927, 11.558], [5.977, 7.571, 10.199], [1.43, 6.865, 7.283], [6.979, 2.133, 11.54], [1.761, 5.754, 6.132], [7.237, 5.113, 11.162], [9.406, 7.376, 14.07], [8.563, 4.352, 5.3], [0.684, 3.144, 12.127], [5.712, 1.647, 7.684], [4.873, 8.086, 9.09], [5.797, 2.002, 6.113], [5.491, 8.272, 11.583], [2.737, 7.598, 7.914], [9.898, 2.016, 5.605], [8.174, 2.981, 21.94], [9.648, 9.98, 23.325], [2.069, 1.18, 16.701], [9.649, 2.98, 23.325], [1.81, 8.23, 22.221], [6.784, 8.198, 20.037], [0.444, 4.728, 23.692], [2.923, 6.48, 21.937], [7.523, 4.453, 16.308], [5.644, 6.482, 21.743], [8.502, 1.231, 23.753], [3.251, 4.73, 23.751], [8.172, 6.483, 21.941], [5.872, 3.743, 18.015], [5.156, 2.953, 19.689], [2.792, 8.132, 18.287], [0.443, 8.231, 23.695], [5.152, 9.437, 15.334], [5.643, 9.98, 21.744], [5.407, 9.915, 19.604], [4.141, 4.729, 20.008], [0.064, 6.463, 19.641], [0.397, 2.979, 21.737], [5.692, 1.23, 23.7], [2.926, 2.98, 21.936], [8.503, 8.232, 23.753], [4.397, 2.979, 23.327], [0.956, 3.568, 17.872], [7.061, 1.231, 22.228], [3.25, 1.231, 23.75], [2.804, 8.117, 16.275], [9.457, 8.189, 19.861], [7.062, 4.731, 22.227], [3.375, 2.747, 18.434], [5.362, 6.424, 19.648], [0.123, 9.836, 19.689], [0.394, 9.979, 21.738], [6.759, 4.778, 20.133], [0.395, 6.481, 21.738], [8.504, 4.733, 23.752], [8.004, 8.077, 18.267], [7.059, 8.232, 22.23], [1.813, 4.728, 22.221], [1.562, 1.19, 19.976], [2.703, 4.805, 18.525], [5.257, 4.907, 16.379], [9.568, 1.112, 19.826], [4.394, 9.98, 23.328], [1.543, 8.244, 20.098], [8.688, 2.977, 18.415], [1.441, 4.664, 20.133], [7.891, 4.805, 18.389], [1.811, 1.23, 22.221], [9.648, 6.481, 23.324], [9.169, 6.406, 18.065], [5.692, 4.729, 23.697], [5.552, 3.403, 15.068], [4.395, 6.479, 23.327], [5.647, 2.979, 21.743], [8.177, 1.039, 18.289], [0.832, 2.954, 14.926], [7.712, 8.374, 16.278], [3.25, 8.23, 23.749], [4.261, 8.15, 19.762], [0.443, 1.231, 23.692], [1.393, 9.795, 18.099], [1.497, 6.472, 18.229], [4.244, 1.096, 19.979], [10.424, 3.036, 19.634], [2.922, 9.98, 21.937], [8.172, 9.981, 21.94], [5.691, 8.23, 23.702], [8.38, 2.413, 14.407], [4.044, 6.279, 17.999], [3.919, 9.992, 18.152], [9.93, 3.081, 13.876], [7.04, 1.361, 16.505], [10.478, 9.764, 14.984], [9.366, 9.786, 17.923], [3.194, 4.285, 16.42], [1.884, 2.966, 16.427], [0.332, 0.048, 16.599], [9.836, 1.413, 16.801], [6.764, 1.299, 19.884], [9.496, 4.778, 13.985], [7.132, 2.872, 15.578], [3.453, 7.769, 13.343], [4.087, 7.975, 15.07], [6.959, 3.704, 11.94], [9.435, 4.762, 19.924], [6.783, 9.849, 15.917], [5.105, 6.53, 15.315], [2.938, 1.866, 11.787], [2.854, 0.955, 18.633], [9.146, 9.116, 14.05], [6.6, 6.462, 18.033]]}, "structure_after_r2SCAN": {"cell_angstrom": [10.5, 10.5, 29.0], "elements": "O O O Si O Si Si Si Si O O O Si O O Si O O Si O Si O O Si O Si O Si O Si O O O O O Si O O Si O Si O O O O O O Si O O O O O O O Si O Si Si Si Si O Si O O O O O Si O O O O Hf O Hf Hf O O O O O O O O O Hf Hf O O O Hf O Hf O O O O Hf O Hf O O O Hf O Hf Hf O O O O Hf Hf Hf O Hf Hf O Hf O O O Hf Hf Hf O O O Hf O Hf O O O O O O O O Hf O O O O O O Ti O O O O Ti Ti O O O Ge O Ti O O Ti O O Ti Ge O", "tags": "101001111001011111000011000010001111110101010010000100011110101101010100221221221222211121211122222122112111212212211112111122121221112121111222111111111111111111111111", "positions_angstrom": [[0.073, 3.991, 9.851], [8.64, 5.703, 7.527], [2.392, 9.805, 9.077], [5.654, 4.928, 6.717], [6.681, 10.021, 8.826], [5.942, 0.919, 9.086], [9.272, 5.71, 13.147], [0.722, 4.376, 11.324], [1.375, 4.679, 9.147], [6.353, 4.644, 8.164], [8.553, 8.902, 7.409], [6.518, 8.969, 18.24], [1.719, 0.686, 8.508], [9.116, 9.154, 12.379], [2.963, 7.93, 10.757], [9.354, -0.06, 11.475], [4.611, 0.652, 9.994], [0.387, 0.43, 11.809], [2.967, 1.622, 5.939], [2.766, 3.223, 5.628], [8.082, 9.222, 8.906], [2.188, 3.916, 7.997], [7.493, 7.877, 9.672], [1.413, 1.601, 11.371], [8.873, 7.211, 5.38], [7.969, 4.474, 8.374], [9.904, 9.843, 5.368], [2.728, 4.519, 6.581], [7.968, 5.913, 12.218], [0.227, 0.651, 5.909], [0.451, 7.987, 6.749], [4.494, 1.259, 5.445], [5.982, 5.891, 10.529], [9.114, 10.023, 9.904], [8.17, 4.577, 9.943], [3.249, 8.392, 9.222], [1.368, 1.638, 9.754], [7.511, 9.282, 14.535], [8.563, 2.838, 5.986], [8.458, 1.303, 11.921], [8.208, 5.837, 5.956], [6.898, 1.885, 9.959], [2.876, 1.287, 7.533], [5.69, 1.293, 12.24], [8.455, 3.114, 7.6], [5.592, 3.574, 5.852], [0.081, 5.553, 12.169], [9.53, 8.482, 6.195], [0.432, 0.506, 7.524], [6.58, 5.996, 5.909], [1.726, 0.815, 5.246], [2.147, 4.802, 10.613], [4.114, 5.325, 6.843], [0.811, 6.047, 8.536], [7.326, 1.817, 5.57], [3.92, 8.274, 12.061], [3.813, 9.881, 12.303], [4.292, 0.736, 11.611], [5.978, 7.505, 10.193], [1.43, 6.865, 7.283], [6.979, 2.016, 11.567], [1.761, 5.754, 6.132], [7.183, 5.004, 11.154], [9.401, 6.957, 14.116], [8.563, 4.352, 5.3], [0.696, 2.926, 12.117], [5.712, 1.647, 7.684], [4.869, 8.058, 9.103], [5.797, 2.002, 6.113], [5.499, 8.139, 11.604], [2.737, 7.598, 7.914], [9.898, 2.016, 5.605], [7.902, 2.002, 22.145], [9.376, 9.001, 23.529], [1.851, 0.347, 16.864], [9.378, 2.001, 23.529], [1.538, 7.251, 22.426], [6.518, 7.231, 20.225], [0.172, 3.749, 23.897], [2.652, 5.501, 22.142], [7.315, 3.566, 16.538], [5.373, 5.503, 21.948], [8.231, 0.252, 23.958], [2.979, 3.751, 23.956], [7.9, 5.504, 22.145], [5.597, 2.823, 18.205], [4.904, 2.012, 19.898], [2.554, 7.181, 18.428], [0.171, 7.252, 23.9], [4.964, 8.537, 15.588], [5.372, 9.001, 21.948], [5.157, 8.953, 19.799], [3.876, 3.792, 20.224], [-0.178, 5.518, 19.84], [0.125, 2.0, 21.941], [5.42, 0.25, 23.904], [2.654, 2.001, 22.141], [8.231, 7.253, 23.958], [4.126, 2.0, 23.532], [0.694, 2.653, 18.062], [6.789, 0.252, 22.433], [2.978, 0.252, 23.955], [2.608, 7.215, 16.396], [9.202, 7.259, 20.039], [6.79, 3.752, 22.431], [3.15, 1.812, 18.72], [5.102, 5.455, 19.847], [-0.106, 8.885, 19.874], [0.122, 9.0, 21.942], [6.489, 3.804, 20.332], [0.123, 5.502, 21.943], [8.232, 3.754, 23.957], [7.759, 7.132, 18.466], [6.787, 7.252, 22.435], [1.541, 3.749, 22.426], [1.311, 0.228, 20.169], [2.452, 3.827, 18.727], [4.991, 4.026, 16.588], [9.315, 0.147, 20.053], [4.122, 9.0, 23.532], [1.285, 7.288, 20.275], [8.413, 2.031, 18.668], [1.178, 3.69, 20.326], [7.648, 3.866, 18.61], [1.54, 0.251, 22.425], [9.376, 5.502, 23.529], [8.924, 5.468, 18.279], [5.42, 3.75, 23.902], [5.334, 2.492, 15.294], [4.123, 5.5, 23.532], [5.375, 2.0, 21.947], [7.935, 0.1, 18.533], [0.493, 2.274, 14.948], [7.47, 7.434, 16.464], [2.978, 7.251, 23.954], [3.995, 7.177, 19.913], [0.171, 0.252, 23.897], [1.198, 8.888, 18.28], [1.266, 5.523, 18.425], [3.992, 0.118, 20.206], [10.161, 2.089, 19.853], [2.65, 9.001, 22.142], [7.9, 9.002, 22.145], [5.419, 7.251, 23.907], [8.194, 1.788, 14.549], [3.807, 5.284, 18.148], [3.703, 9.058, 18.335], [9.642, 2.515, 13.858], [6.929, 0.471, 16.684], [10.357, 9.278, 15.053], [9.146, 8.878, 18.076], [2.901, 3.293, 16.616], [1.493, 2.097, 16.534], [0.154, -0.776, 16.812], [9.716, 0.601, 17.105], [6.506, 0.325, 20.092], [9.238, 4.255, 13.876], [6.931, 2.004, 15.794], [3.483, 7.428, 13.33], [3.884, 7.141, 15.161], [6.885, 3.588, 11.92], [9.185, 3.821, 20.136], [6.613, 8.931, 16.126], [4.769, 5.598, 15.405], [2.953, 1.66, 11.824], [2.632, 0.024, 18.847], [9.052, 8.674, 14.087], [6.344, 5.517, 18.22]]}, "run_times": ["melt and quench of 2 cells with the learned potential PET-MAD, 64 runs (168 atoms): 2,078 to 5,121 s each on 4 vCPUs (AMD EPYC, Intel Xeon).", "r²SCAN relaxation, 128 runs (168 atoms): 101 to 669 s each on 16 vCPUs (AMD EPYC, Intel Xeon).", "HSE06 single point, 4 runs (168 atoms): 376 to 597 s each on 16 vCPUs (AMD EPYC)."]}